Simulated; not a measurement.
{"material": "amorphous Si₈₁La₁₄Al₅ oxynitride with 19% N", "nominal_atomic_percent": {"Al": 1.82, "La": 5.11, "N": 12.07, "O": 51.43, "Si": 29.57}, "how_its_cells_were_made": "The learned potential PET-MAD-S 1.6 cooled 6 melts of about 100 atoms (starting temperature 3900 to 4500 K) at 87 to 98 K/ps, with its pressure corrected to DFT's, to 45% of their starting temperature, and then to 300 K in a few ps. VASP, in r²SCAN+rVV10 without spin, then relaxed each glass's atoms and volume at 0 K. Springs kept the hot anions from pairing. So fast a quench leaves more disorder than a real glass has, and the composition may really crystallise or unmix.", "cell": "Number 4 of 6. One cell's values scatter about the glass's.", "atoms_in_the_cell": {"Al": 2, "La": 6, "N": 12, "O": 52, "Si": 29}, "structure": {"method": "A learned potential's quench, last relaxed in r²SCAN+rVV10 by our DFT code.", "cubic_cell_side_angstrom": 11.037, "positions_angstrom": {"Al": [[1.35, 9.34, 2.09], [9.98, 0.43, 10.77]], "La": [[0.38, 9.5, 5.0], [4.51, 0.22, 6.25], [5.66, 2.58, 3.18], [0.68, 0.31, 8.17], [6.43, 6.06, 0.01], [3.46, 1.67, 10.77]], "N": [[6.85, 3.69, 10.23], [1.59, 2.82, 6.77], [7.64, 7.68, 7.0], [0.4, 10.52, 10.35], [9.18, 7.66, 4.36], [1.95, 2.44, 1.44], [5.27, 2.01, 0.95], [10.6, 1.1, 5.5], [0.12, 7.61, 9.94], [8.19, 8.65, 9.85], [2.97, 3.91, 8.57], [3.66, 4.13, 3.05]], "O": [[8.82, 10.98, 3.88], [8.29, 8.27, 1.59], [1.38, 5.11, 1.97], [10.05, 2.23, 0.27], [10.66, 9.14, 2.62], [4.82, 7.6, 0.49], [8.14, 5.17, 4.29], [9.14, 6.44, 8.88], [1.58, 2.24, 4.08], [6.33, 10.3, 3.12], [4.25, 9.26, 4.45], [3.3, 4.7, 5.85], [4.85, 5.67, 9.53], [4.45, 2.43, 6.61], [4.22, 0.72, 3.75], [0.59, 2.69, 9.3], [2.11, 9.09, 8.95], [6.36, 9.69, 0.48], [10.23, 6.67, 1.97], [8.84, 10.64, 0.7], [10.55, 1.55, 2.65], [5.58, 4.84, 4.62], [10.95, 4.85, 10.68], [7.34, 9.58, 5.39], [9.89, 4.13, 1.95], [10.81, 5.36, 4.09], [1.94, 8.44, 3.44], [3.34, 4.24, 0.25], [7.39, 4.9, 7.77], [2.23, 6.13, 10.0], [0.56, 5.17, 8.27], [7.02, 0.99, 10.15], [9.51, 5.83, 6.37], [4.09, 9.82, 1.84], [7.48, 2.22, 7.9], [3.68, 6.68, 4.3], [9.71, 8.98, 7.94], [1.88, 8.66, 0.63], [8.72, 2.55, 3.65], [4.58, 9.5, 7.77], [6.61, 1.03, 5.04], [2.13, 8.41, 5.88], [6.55, 7.24, 4.38], [1.5, 10.98, 2.68], [7.38, 10.55, 7.92], [9.26, 3.64, 9.09], [6.53, 5.43, 2.24], [4.1, 10.05, 10.4], [3.04, 0.43, 8.57], [7.82, 2.35, 1.4], [1.94, 0.28, 5.93], [9.4, 0.73, 9.09]], "Si": [[7.82, 0.88, 8.75], [9.67, 7.93, 9.29], [7.27, 10.82, 4.34], [7.99, 9.06, 8.09], [6.68, 5.71, 3.79], [9.29, 2.65, 2.01], [1.29, 1.53, 2.64], [3.31, 3.47, 6.89], [10.91, 5.28, 2.45], [3.93, 5.08, 4.39], [0.67, 5.98, 9.73], [1.3, 3.71, 8.18], [7.91, 9.38, 0.4], [7.64, 8.02, 5.27], [9.65, 1.32, 4.17], [8.36, 6.15, 7.48], [10.4, 3.4, 10.18], [4.69, 10.32, 3.24], [9.47, 5.95, 4.77], [3.54, 9.92, 8.87], [3.44, 5.05, 9.83], [7.64, 3.62, 8.77], [1.15, 9.0, 10.3], [4.83, 9.16, 0.53], [2.6, 4.01, 1.76], [1.16, 1.69, 5.54], [3.05, 8.12, 4.59], [9.54, 7.98, 2.61], [6.69, 2.29, 0.13]]}}, "density": {"method": "The volume that VASP's r²SCAN+rVV10 gave after the learned potential's quench.", "known_error": "It was 4% from the measured density (root mean square) in 45 oxide glasses and dense films.", "g_per_cm3": 3.34}, "thermal_conductivity": {"method": "Calculated by the harmonic theory of Allen and Feldman, in r²SCAN+rVV10 without spin, by our plane-wave PAW DFT code. That relaxed the cell's atoms again at its volume, to 0.003 eV/Å, and found its force constants by perturbation theory, at 500 eV and Γ. They were interpolated to 4×4×4 wavevectors, with the long-ranged forces of the Born charges. A mode's diffusivity sums its couplings to the others by the heat flux, and we gave that sum's delta function a Gaussian's standard deviation of 1.5 meV, which is four spacings of the lower half of the modes. The modes have Bose–Einstein statistics, and the structure is frozen at every temperature. Anharmonicity, the long free paths of sound waves, any electrons' heat and a film's interfaces are left out.", "known_error": "It usually reads low, and it failed its check on films. For about 55 bulk oxide glasses at room temperature, it gave a median 0.8 of the measured value, and 0.65 to 1.1 for eight in ten. About a quarter of those were measured as diffusivities, which we multiplied by our own heat capacities. For 19 oxide and nitride films the median was 0.8 too, but that range was 0.5 to 1.6, and it predicted the changes between one laboratory's films no better than assuming none. In–Zn and In–Ga–Zn oxides read 0.45 to 0.75, and no oxide of Hf or Zr could be checked. Other temperatures are nearly unchecked, and the cold values can be much lower still, as Si₃N₄'s was at 100 K.", "at_300_k_w_per_m_k": 0.78, "along_x_y_and_z_at_300_k_w_per_m_k": [0.676, 0.848, 0.815], "by_temperature_w_per_m_k": {"100 K": 0.369, "150 K": 0.521, "200 K": 0.632, "250 K": 0.716, "300 K": 0.78, "400 K": 0.868, "500 K": 0.925, "600 K": 0.961}}, "dielectric_response": {"method": "Perturbation theory in r²SCAN+rVV10 by our DFT code, on a shifted 2×2×2 mesh, with the ions' part from the harmonic modes at Γ. One soft mode can dominate that part in a cell.", "known_error": "These weren't themselves checked against measurements. In 356 oxide cells both constants were a median 2% above those of a method in VASP, whose static constant erred by about 25% against measured oxides. That one was 1.6 to 1.8 times too high for five of nine films with much La or Zr, and only 0.4 to 0.6 of the four highest measured constants, those of Nb₂O₅, SrTa₂O₆, LaLuO₃ and a bismuth borate.", "electronic_dielectric_constant": 2.94, "static_dielectric_constant": 7.63, "mean_born_charges_e": {"Al": 2.68, "La": 3.73, "N": -2.21, "O": -1.81, "Si": 3.21}}, "run_times": ["r²SCAN+rVV10 relaxation, perturbation theory with a field and Allen–Feldman sums in our DFT code (101 atoms): 430 s on 16 vCPUs (AMD EPYC)."]}